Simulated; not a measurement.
{"formula": "Zr3Te4", "space_group": "P6_3/m", "property": "electric field gradients and quadrupole couplings", "method": {"name": "r²SCAN+rVV10", "program": "dft", "known_error": "In our tests on 74 crystals, 83 quadrupole couplings of various elements lay typically 10% from the measured ones, and within 25% four times in five, though small ones can be far off."}, "notes": ["The gradients are for atoms at rest. Vzz is the tensor's principal value of largest size. A coupling is the size of eQVzz/h, for the isotope's tabulated quadrupole moment Q (Stone, IAEA, INDC(NDS)-0833, 2021). A site's number counts its element's sites in the structure's order.", "Spin–orbit coupling is left out, which can move the gradients at and beside Te. In our tests it moved some heavy elements' by next to nothing, and Bi's in Bi₂Se₃ by over half."], "caution": "Some of these results are doubtful; see the notes after them.", "structure": {"cell": {"a": 11.056, "c": 3.973}, "sites": [["Zr", "6h", 0.4906, 0.1267, 0.25], ["Te", "2c", "1/3", "2/3", 0.25], ["Te", "6h", 0.3442, 0.2913, 0.25]], "relaxed_in": "r²SCAN+rVV10", "starting_structure": "a guess, made by putting other elements into another crystal's structure, and relaxing or resizing it with learned potentials"}, "values": {"sites": {"Zr": {"Vzz_1e21_V_per_m2": 3.48, "asymmetry": 0.53, "Vzz_axis": "along c", "isotope": "91Zr", "quadrupole_coupling_size_MHz": 14.8, "highest_NQR_line_MHz": 4.23}, "Te1": {"Vzz_1e21_V_per_m2": 6.31, "asymmetry": 0.0}, "Te2": {"Vzz_1e21_V_per_m2": -4.94, "asymmetry": 0.86}}}, "ground_state": {"method": "r²SCAN+rVV10", "program": "dft", "energy_above_hull_meV_per_atom": 1, "magnetic_order": "none"}, "notes_on_the_results": {"notes": ["At Te1 and Te2, a coarser mesh of k-points may change the gradient by up to a quarter, or by 0.04 × 10²¹ V/m² where it is small.", "Where the asymmetry is near 1, Vzz's sign and axis say little."]}, "run_times": {"this_property": ["r²SCAN+rVV10 single point with electric field gradients, 2 runs (14 atoms): 13 s (325 k-points) and 17 s (576 k-points) on 16 vCPUs (AMD EPYC)."]}}